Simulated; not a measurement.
{"formula": "RbVF3", "space_group": "Pm-3m", "property": "lattice thermal conductivity", "of": {"temperature_K": 300}, "method": {"name": "the phonons' Boltzmann equation with three-phonon, four-phonon and isotope scattering but none by spins, and wave-like tunnelling between branches, on forces from r²SCAN+U", "program": "The DFT code, phono3py 4.13 and FourPhonon 1.3, with our own scripts for the force constants", "known_error": "In our test of r²SCAN near 300 K on 44 crystals that are bonded in three dimensions, it lay typically 13% above single crystals' measured values and 50% above polycrystals', and one in ten was off by a factor of 2. None of those was a metal or a magnet, or held hydrogen."}, "notes": ["The conductivity is a mean over directions, for the perfect lattice as it is at 0 K, whether or not that survives to this temperature.", "The force constants were fitted to the forces in 46 randomly displaced supercells, with Born charges found by perturbation theory with PBEsol+U, on the crystal as relaxed in that, with a U of 2.4 eV on V.", "The forces are those of the antiferromagnetic state that was calculated, at 0 K. Heat that the spins carry is left out, and so is their scattering of phonons. That scattering would lower the lattice's part, above all where the spins are disordered. In our test at 300 K, MnF₂, MnO and MnTe, and NiO and Fe₂O₃ with a U, came out at 0.7 to 1.4 times their measured conductivities, but Cr₂O₃ at 3.4 times.", "The strongest bonds set the cubic forces' share, which says little of a loosely held atom.", "The carriers' medians are weighted by the heat that each mode carries, and that of the free path needn't be the product of the other two. These medians follow whichever modes still carry the heat, so more scattering can raise them.", "Branches are counted from the lowest at each wavevector.", "The phonons' mesh has 2,197 wavevectors, and a listed mode's share of the heat is that of all its equivalent wavevectors together. The modes nearest Γ also stand for the longer waves that the mesh misses, so their shares, and those of the lowest frequencies, depend on the mesh.", "Tunnelling between branches is in the conductivity, and is left out of the shares of the heat and of the medians.", "The heat capacity and the diffusivity too are the vibrations' alone.", "Wavevectors q are in the reciprocal axes of the conventional cell.", "The remaining notes are on the crystal's structure and ground state.", "In our tests on five chlorides and bromides, the gap in r²SCAN with a U was up to 1.5 eV too narrow. We have tested no fluoride, whose gap may be several eV too narrow.", "r²SCAN+U can choose the wrong magnetic order, or give one to a crystal that really has none."], "structure": {"cell": {"a": 4.188}, "sites": [["Rb", "1a", 0, 0, 0], ["V", "1b", 0.5, 0.5, 0.5], ["F", "3c", 0, 0.5, 0.5]], "relaxed_in": "r²SCAN+U (U = 1 eV on V)", "starting_structure": "a measured one from the Crystallography Open Database"}, "values": {"conductivity_W_per_m_K": 4.1, "isotopically_pure_conductivity_W_per_m_K": 4.1, "conductivity_in_100_nm_grains_W_per_m_K": 3.5, "frequency_below_which_heat_is_carried_in_100_nm_grains_cm-1": {"50%": 146, "90%": 294}, "percent_of_heat_by_the_lowest_three_branches_in_100_nm_grains": 37, "lattice_thermal_diffusivity_mm2_per_s": 1.6, "isochoric_heat_capacity_MJ_per_m3_K": 2.5, "heat_carriers": {"median_free_path_nm": 5.4, "median_speed_km_per_s": 2.8, "median_lifetime_ps": 1.8, "percent_of_heat_capacity_that_carries_half_the_heat": 4.5}, "frequency_below_which_heat_is_carried_cm-1": {"50%": 127, "90%": 291}, "percent_of_heat_by_frequency_cm-1": {"0 to 50": 27, "50 to 100": 18, "100 to 150": 12, "150 to 200": 9, "200 to 250": 10, "250 to 300": 17, "300 to 350": 6, "over 350": 1}, "percent_of_heat_by_branch": {"1": 13, "2": 14, "3": 19, "4": 4, "5": 6, "6": 6, "7 to 15": 38}, "modes_that_carry_the_most_heat": [{"branch": 3, "at": "q = (1/13, 0, 0)", "equivalent_wavevectors": 6, "frequency_cm-1": 36, "speed_km_per_s": 5.5, "lifetime_ps": 30, "percent_of_heat": 6.7}, {"branch": 3, "at": "q = (1/13, 1/13, 0)", "equivalent_wavevectors": 12, "frequency_cm-1": 45, "speed_km_per_s": 4.9, "lifetime_ps": 14, "percent_of_heat": 4.1}, {"branch": 2, "at": "q = (1/13, 1/13, 0)", "equivalent_wavevectors": 12, "frequency_cm-1": 31, "speed_km_per_s": 3.3, "lifetime_ps": 24, "percent_of_heat": 3.4}, {"branch": 2, "at": "q = (2/13, 1/13, 0)", "equivalent_wavevectors": 24, "frequency_cm-1": 43, "speed_km_per_s": 3.1, "lifetime_ps": 8.9, "percent_of_heat": 1.7}, {"branch": 3, "at": "q = (2/13, 1/13, 0)", "equivalent_wavevectors": 24, "frequency_cm-1": 69, "speed_km_per_s": 4.0, "lifetime_ps": 5.3, "percent_of_heat": 1.7}, {"branch": 1, "at": "q = (1/13, 0, 0)", "equivalent_wavevectors": 6, "frequency_cm-1": 16, "speed_km_per_s": 2.6, "lifetime_ps": 29, "percent_of_heat": 1.5}, {"branch": 2, "at": "q = (1/13, 0, 0)", "equivalent_wavevectors": 6, "frequency_cm-1": 16, "speed_km_per_s": 2.6, "lifetime_ps": 29, "percent_of_heat": 1.5}, {"branch": 10, "at": "q = (6/13, 5/13, 4/13)", "equivalent_wavevectors": 48, "frequency_cm-1": 258, "speed_km_per_s": 4.8, "lifetime_ps": 1.9, "percent_of_heat": 1.4}], "heat_capacity_weighted_anharmonic_linewidth_percent_of_frequency": 3.3, "cubic_forces_at_classical_thermal_displacements_percent_of_harmonic": 22, "four_phonon_percent_of_heat_carrying_phonons_scattering": 15, "tunnelling_percent_of_conductivity": 6}, "ground_state": {"method": "r²SCAN+U", "program": "dft", "energy_above_hull_meV_per_atom": 0, "magnetic_order": "antiferromagnetic"}, "notes_on_the_results": {"notes": ["The conductivity would be 20% higher without four-phonon scattering, and 1% lower in the relaxation-time approximation.", "Our own correction for the longest sound waves, which phono3py's mesh samples poorly, gives 8% of the conductivity.", "The grains' walls are taken to scatter every phonon. The conductivity in grains includes 0.26 W/(m K) of tunnelling, which was calculated again with the walls' scattering added to the modes' widths.", "Tunnelling isn't calculated again for the mean values without four-phonon scattering and with one isotope of each element, but is held at 0.26 W/(m K).", "By the fitted force constants, the lowest optical mode at Γ is 116 cm⁻¹, with 56% of its kinetic energy on Rb, 23% on V and 21% on F; and the lowest mode of the waves that double the cell, at X, is 81 cm⁻¹, moving the atoms mostly across the wavevector, with 97% of its kinetic energy on Rb. A mode can be low because its atoms are heavy, so these shares needn't show which atom is held most loosely.", "A separate calculation of its harmonic spectrum, by frozen waves, found no imaginary mode at its own wavevectors."]}, "run_times": {"this_property": ["Drawing of randomly displaced supercells: 1 s on 4 vCPUs (AMD EPYC).", "r²SCAN+U single point, 34 runs (spin-polarised): from 9 s to 36 s (both of those: 50 atoms, 4 k-points) on 16 vCPUs, summing to 9.8 min.", "r²SCAN+U single point, 16 runs (spin-polarised): from 39 s to 49 s (both of those: 40 atoms, 4 k-points) on 4 vCPUs (Intel Xeon), summing to 12 min.", "PBEsol+U single point, 2 runs (10 atoms, spin-polarised): 8 s (4×4×4 k-mesh) and 11 s (7×7×7 k-mesh) on 4 vCPUs (Intel Xeon).", "PBEsol+U relaxation (10 atoms, 4×4×4 k-mesh, spin-polarised, 4 steps): 12 s on 4 vCPUs (Intel Xeon).", "PBEsol+U single point with band energies, 3 runs (10 atoms, 7×7×7 k-mesh, spin-polarised): from 11 s (bands at 12 k-points) to 15 s (bands at 33 k-points) on 4 vCPUs (Intel Xeon), summing to 40 s.", "PBEsol+U DFPT permittivity and Born charges with their ground state (10 atoms, 4×4×4 k-mesh, further k-points of its own for the field's response, spin-polarised): 28 s on 4 vCPUs (Intel Xeon).", "phono3py and FourPhonon, phonon Boltzmann transport with three-phonon scattering and randomly sampled four-phonon processes, after a fit of force constants to given forces (5 atoms, 2,197 three-phonon q-points): 87 s on 16 vCPUs (AMD EPYC).", "Together these used 3.9 vCPU-hours."]}}